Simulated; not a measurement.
{"formula": "Ti3Sn7O20", "space_group": "Cmmm", "property": "point defect", "of": {"defect": "Sn vacancy", "site": ["Sn", "4l", 0, 0.5, 0.0995]}, "method": {"name": "HSE06 supercell at one k-point, with the atoms held where r²SCAN left them after a search in PBEsol, and corrected for its size", "program": "VASP 6.6.1, with our DFT code for the band gap and the permittivities, and pydefect 0.10.1 for the correction", "known_error": "This sort of defect wasn't checked systematically, but donors' levels deeper than 0.1 eV were 0.3 eV from measured ones on average, and anion vacancies' 0.5 eV."}, "notes": ["Only the nearest neighbours are listed, so longer bonds may be left out.", "The remaining notes are on the crystal's structure and ground state.", "The gap in r²SCAN is typically 20 to 30% too narrow, by our tests."], "caution": "Some of these results are doubtful; see the notes after them.", "values": {"host_band_gap_eV": 3.7, "stable_charges": null, "transition_levels": [{"charges": "+1/0", "above_valence_band_eV": 1.35, "below_conduction_band_eV": 2.36}, {"charges": "0/-1", "above_valence_band_eV": 1.43, "below_conduction_band_eV": 2.28}, {"charges": "-1/-4", "above_valence_band_eV": null, "below_conduction_band_eV": null}]}, "structure": {"cell": {"a": 6.657, "b": 6.662, "c": 15.678}, "sites": [["Ti", "2a", 0, 0, 0], ["Ti", "4l", 0, 0.5, 0.2995], ["Sn", "2c", 0.5, 0, 0.5], ["Sn", "4k", 0, 0, 0.1993], ["Sn", "4k", 0, 0, 0.3975], ["Sn", "4l", 0, 0.5, 0.0995], ["O", "4h", 0.1942, 0, 0.5], ["O", "4i", 0, 0.2972, 0], ["O", "8n", 0, 0.3088, 0.2032], ["O", "8n", 0, 0.3092, 0.3955], ["O", "8o", 0.1912, 0, 0.0959], ["O", "8o", 0.2029, 0, 0.2987]], "relaxed_in": "r²SCAN", "starting_structure": "a calculated one from the Materials Project"}, "ground_state": {"method": "r²SCAN", "program": "our DFT code", "energy_above_hull_meV_per_atom": 30, "magnetic_order": "none"}, "notes_on_the_results": {"notes": ["Charges from +2 to −4 were calculated, in a supercell of 120 atoms whose images lie 9.4 Å apart. There, at one mean-value k-point, away from Γ, VASP relaxed 61 defect structures with PBEsol, and then, with r²SCAN, the best at each charge that the defect held. A relaxation stops, often at its first step in the second functional, once it is predicted to gain under 4 meV more in the first or 8 meV in the second, and that gain is counted. One that runs out of steps may have up to 50 meV left. The size correction (after Kumagai and Oba) uses a static permittivity of 20 to 23 by axis. Of three sites it is on the one that is lowest at a charge of −4, by 0.07 and 0.58 eV in PBEsol. Its other charges were started only there, and on another site its levels may differ. Of the four sites that Sn has, only three were calculated.", "VASP then ran HSE06 on eight of the defect's structures and on the perfect cell, with the atoms held. Those are the states that were stable in r²SCAN or might become so, and the hybrid hasn't tested any other charge. The valence-band top is the perfect cell's highest level, moved by r²SCAN's step from its k-point to the true top, and the gap of 3.7 eV is HSE06's by our DFT code. These values leave out spin–orbit coupling, which hardly changes the ground state's gap.", "The study in r²SCAN has these doubts. The closed shell at a charge of −2 came out unstable beside a stable open one, from whose structure it wasn't started. So a lower form or spin of it may have been missed, and its energy and levels aren't settled. The hybrid ran only on its structures, so a level beside a charge of −2 isn't settled here either.", "As the Fermi level rises through the gap, the defect's charge seems to go from +1 to 0, then −1, then −4. (+1/0) lies 1.35 eV above the valence-band top and 2.36 eV below the conduction-band bottom. (0/−1) lies 1.43 eV above the valence-band top and 2.28 eV below the conduction-band bottom. (−1/−4) isn't settled, and came out 1.51 eV above the valence-band top and 2.19 eV below the conduction-band bottom. It takes more than one electron at once (negative U), and there the charge −2 lies 0.41 eV higher and −3 lies 0.21 eV higher.", "Counting from the valence-band top, the study from r²SCAN's energies, in the same gap, has (+1/0) at 1.33 eV; (0/−1) at 1.37 eV; (−1/−4) at 1.43 eV. Not all of that study's levels are settled.", "At a charge of −4, its 6 nearest O (at first 2.06 Å away) move about 0.15 Å outwards. At a charge of −1, with one unpaired electron and 91% of the atoms' spin on two O, one O atom nearby moves 1.3 Å, and then has 1 O at 1.35 Å. At a charge of 0, one O atom nearby moves 2.0 Å, into the empty site, and then has 2 O at 1.44 to 1.49 Å. At a charge of +1, with one unpaired electron and 80% of the atoms' spin on two O, one O atom nearby moves 1.9 Å, into the empty site, and then has 2 O at 1.35 to 1.38 Å.", "At a charge of −1, HSE06 leaves a force of 2.2 eV/Å, net of any in the perfect cell, on an atom, so that state might gain up to some tenths of an eV by relaxing.", "At a charge of +2 at least one starting structure didn't settle, or rearranged the whole cell, and is left out. At a charge of −2 or above, the vacancy's holes can bond the anions around it in many ways. So further starting structures brought those anions together, or moved one towards the empty site. The most promising new structures, if any, were also relaxed in r²SCAN, and count where it finds them clearly lower. A still lower one isn't ruled out.", "The charge 0 is stable by only 0.04 eV, which is within this method's error, so it may not be stable at all. In such a compound of Ti, HSE06's gap may be too wide as well as too narrow, and the levels' depths err with it."]}, "run_times": {"this_property": ["Our DFT code, r²SCAN single point (30 atoms, 32 k-points): 15 s on 4 vCPUs (Intel Xeon 6975P-C).", "Our DFT code, HSE06 single point with band energies (30 atoms, 36 k-points, bands at 2 k-points): 78 s on 16 vCPUs (AMD EPYC 9R45).", "Our DFT code, r²SCAN single point with band energies (30 atoms, 50 k-points, bands at 4 k-points): 11 s on 4 vCPUs (AMD EPYC 9R45).", "Our DFT code, r²SCAN DFPT Γ-point phonons, permittivity and Born charges with their ground state (30 atoms, 50 k-points, further k-points of its own for the field's response): 5.3 min on 4 vCPUs (AMD EPYC 9R45).", "pydefect, finite-size charge corrections, 68 runs: 2 to 8 s each on 4 vCPUs, summing to 3.2 min.", "Its runs, timed or not, include those on the perfect crystal, and the semilocal search for the defect's structures."]}}